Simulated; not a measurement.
{"formula": "VB2", "space_group": "P6/mmm", "property": "relaxed structure and ground state", "method": {"name": "r²SCAN0", "program": "dft", "in_general": "The crystal is relaxed with density functional theory in a plane-wave PAW code, using r²SCAN0, a hybrid of r²SCAN with a quarter of exact exchange, with spin. DFT starts from a learned potential's guess (PET-MAD or PET-OMat) where that lies near the starting structure, and from the starting structure too where the guess goes far. A few collinear magnetic orders are tried wherever a moment survives, and the relaxation keeps the starting symmetry unless such an order lowers it. All this is at 0 K, for perfectly ordered crystals, without zero-point energy, spin–orbit coupling, a Hubbard U or long-range dispersion forces. Here r²SCAN relaxes each crystal first and searches its magnetic orders. r²SCAN0 then relaxes it again on a coarser k-mesh, and its energy is corrected to the usual mesh by the change that r²SCAN shows between the two. In HSE06, where we tested it, that leaves an error of about 2 meV per atom in an insulator, and up to 20 in a metal. Where both functionals give a crystal no moments and a gap of over 0.15 eV, and r²SCAN shows that the coarser mesh displaces its structure, that is corrected in the same way."}, "notes": ["r²SCAN0 began from r²SCAN's result, and ran on a coarser k-mesh. Its energy is corrected to the usual mesh by the change that r²SCAN shows between the two, which in a metal leaves it uncertain by 5 to 20 meV per atom."], "values": {"volume_Å3_per_atom": 7.55, "density_g_per_cm3": 5.32, "formation_energy_eV_per_atom": -0.801, "band_gap_eV": 0.0, "magnetic_order": "none"}, "structure": {"cell": {"a": 2.972, "c": 2.962}, "sites": [["V", "1a", 0, 0, 0], ["B", "2d", "1/3", "2/3", 0.5]], "relaxed_in": "r²SCAN0", "starting_structure": "a measured one from the Crystallography Open Database", "before_relaxation": {"space_group": "P6/mmm", "cell": {"a": 2.998, "c": 3.056}, "sites": [["V", "1a", 0, 0, 0], ["B", "2d", "1/3", "2/3", 0.5]]}}, "measured": ["Measured at 295 K: a = 2.998 Å and c = 3.056 Å (Terlan et al., Acta Crystallographica B, 2015; COD 2107290). The relaxed volume is 4.8% smaller."], "notes_on_the_results": {"notes": ["Relaxed VB₂: space group P6/mmm, 3 atoms in the primitive cell, 7.55 Å³ per atom, 5.32 g/cm³", "Neighbours: V has 12 B at 2.27 Å and 8 V (2 at 2.96 and 6 at 2.97 Å). B has 3 B at 1.72 Å and 6 V at 2.27 Å.", "Formation energy: −0.801 eV per atom, from bcc V (space group Im-3m, ferromagnetic in the lowest state that our search found in r²SCAN0, unlike the real metal) and α-rhombohedral B (space group R-3m).", "Magnetism: no moments. No lower state with moments came from a search in r²SCAN, or from a start with high spins in r²SCAN0.", "r²SCAN had relaxed the crystal to 7.75 Å³ per atom.", "Band gap (r²SCAN0): none, so it is a metal."]}, "run_times": {"this_calculation": ["r²SCAN single point, 12 runs: from 1 s (3 atoms, 12×12×12 k-mesh, light settings) to 11 s (6 atoms, 864 k-points, spin-polarised, light settings) on 4 vCPUs, summing to 59 s.", "r²SCAN relaxation, 2 runs (3 atoms, 5 steps): 6 s (1,764 k-points) and 17 s (22×22×22 k-mesh) on 4 vCPUs (Intel Xeon).", "r²SCAN0 single point, 3 runs (3 atoms, 1,210 k-points): from 30 s to 2.0 min (spin-polarised) on 16 vCPUs (AMD EPYC), summing to 3.5 min.", "r²SCAN0 relaxation, 3 runs (3 atoms, 1,210 k-points, 4 steps): from 77 s to 2.9 min (spin-polarised) on 16 vCPUs (AMD EPYC), summing to 6.0 min.", "Together these used 2.6 vCPU-hours."]}}